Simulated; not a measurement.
{"formula": "V12Au3Al", "space_group": "Pmmm", "property": "orbital make-up of the electronic states", "method": {"name": "r²SCAN, with Löwdin's projections of the states", "program": "our DFT code", "known_error": "In our tests on 61 crystals, our DFT code and VASP agreed within 0.05 eV on a centre and 1 point on a share nine times in ten, but another choice of orbitals often changes a share by 10 to 60% of itself, and typically moves a centre by 0.1 eV, or by 0.3 for an early metal's d and 0.7 for a metal's p."}, "notes": ["Our DFT code projects the states on free atoms' orbitals, made orthogonal by Löwdin's method, and our own script averages over energy, so counts and shares are approximate.", "A shell's centre is the mean energy of the middle 80% of its filled states, over all its element's atoms, and its marks are the means around their 10% and 90% points. Its count includes its share of the bonds, so a formally empty shell has one too.", "Energies are from the Fermi level, and states are counted down to −12 eV, or −17 for V 3d and Al 3p. A shell may have gaps between its marks, so its centre is a mean and needn't be a level. Weight in a distant band can pull a mark far out, and the centre too.", "Densities of states are of both spins, and are converged to about 5%, except beside narrow peaks and in dips. Those at the Fermi level are averaged over about 0.1 eV, so beside a steep edge they take in its tail.", "The rest of the states lies in shells that aren't named, such as most elements' outer s, or in no orbital, as between the atoms. Most metals' empty p shells aren't projected on, so their neighbours' counts and shares take in part of that weight.", "These states are calculated without spin–orbit coupling, which would split Au 5d.", "The remaining notes are on the crystal's structure and ground state.", "r²SCAN can give a metal moments that are too large, or that the real one lacks, and can choose the wrong order."], "caution": "The crystal's structure or ground state is in some doubt; see the notes after the results.", "values": {"filled_shells": {"V 3d": {"electrons_per_atom": 4.0, "centre_eV": -1.47, "lower_mark_eV": -4.1, "upper_mark_eV": -0.3}, "Au 5d": {"electrons_per_atom": 9.4, "centre_eV": -5.94, "lower_mark_eV": -6.3, "upper_mark_eV": -4.7}, "Al 3p": {"electrons_per_atom": 2.7, "centre_eV": -2.75, "lower_mark_eV": -4.8, "upper_mark_eV": -1.1}}, "states_at_the_fermi_level_per_eV_per_atom": 1.0, "mean_states_per_eV_per_atom_in_ranges_from_the_fermi_level": {"−1.5 to 0 eV": 1.29, "−0.3 to 0 eV": 1.08, "0 to 0.3 eV": 0.93, "0 to 1.5 eV": 0.89}, "shares_at_the_fermi_level_percent": {"V 3d": 85, "Au 5d": 4, "Al 3p": 1, "the rest": 10}, "states_at_the_fermi_level_per_eV_per_atom_of_its_element": {"V 3d": 1.14, "Au 5d": 0.19, "Al 3p": 0.19}}, "structure": {"cell": {"a": 4.868, "b": 4.86, "c": 9.733}, "sites": [["V", "2i", 0.2495, 0, 0], ["V", "2j", 0.2561, 0, 0.5], ["V", "2r", 0, 0.5, 0.1232], ["V", "2r", 0, 0.5, 0.3743], ["V", "4v", 0.5, 0.2503, 0.2543], ["Au", "1f", 0.5, 0.5, 0], ["Au", "2q", 0, 0, 0.2502], ["Al", "1h", 0.5, 0.5, 0.5]], "relaxed_in": "r²SCAN", "starting_structure": "a calculated one from the Alexandria database"}, "ground_state": {"method": "r²SCAN", "program": "our DFT code", "energy_above_hull_meV_per_atom": 15, "magnetic_order": "antiferromagnetic"}, "notes_on_the_results": {"notes": ["Within 1.5 eV of the Fermi level the density of states, per eV and atom and averaged over about 0.1 eV, is highest (1.99) at −1.45 eV. It stays above half of that from −2.03 to −0.68 eV, which reaches beyond those 1.5 eV. Within 1.5 eV of the Fermi level it is lowest (0.66) at +0.80 eV.", "The remaining notes are on the crystal's structure and ground state.", "In its magnetic order, a distortion strains the crystal by up to 0.2% and shifts atoms by up to 0.05 Å, which is averaged out in the structure that is given."]}, "run_times": {"this_property": ["Our DFT code, r²SCAN single point with density of states (16 atoms, 196 k-points, 1,372-point k-mesh for the density of states, spin-polarised): 11 min on 16 vCPUs (AMD EPYC)."]}}